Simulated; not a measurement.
{"formula": "NiPtO4", "space_group": "Cmmm", "property": "magnetic ground state among collinear orders", "method": {"name": "r²SCAN+U (U = 2.4 eV on Ni)", "program": "dft", "known_error": "On oxides and halides with a U in our tests, it told rightly whether a magnet has a net moment or is an antiferromagnet in 158 of 184, missed measured ordered moments by 0.3 μB on average, and gave an order to 10 of 11 that really have none. Its competing phases and elements may have used any of our builds. Put on one zero, their energies agreed within 0.13 meV per atom in nine of ten, but about one magnetic run in fifty ended in another state."}, "notes": ["The moments are spins alone, and a site's is that within a sphere whose radius is about 0.4 of its atom's shortest bond.", "A label such as O2 counts that element's sites, in the structure's order.", "The values with spin–orbit coupling rest on a further run, with no atom moved and the spins started along c. All the others leave it out.", "The magnetic orders were compared without spin–orbit coupling, which is strong on Pt, and can change which is lowest."], "caution": "Some of these results are doubtful; see the notes after them.", "values": {"magnetic_order": "antiferromagnetic", "kind_of_order_is_decided_in_this_method": false, "net_moment_μB_per_formula_unit": 0.0, "site_moments_μB": {"Ni": [1.49, -1.49], "Pt": [0.41, -0.41], "O2": [0.17, -0.17], "O1": [0.28, -0.28, 0.25, -0.25]}, "with_spin_orbit": {"sizes_of_spin_moments_μB": {"Ni": 1.49, "Pt": 0.38, "O": {"from": 0.16, "to": 0.27}}}, "without_it_on_the_same_k_points": {"sizes_of_spin_moments_μB": {"Ni": 1.49, "Pt": 0.41, "O": {"from": 0.17, "to": 0.28}}}, "list_of_orders": [{"order": "parallel spins (0.3 μB on Pt)", "energy_meV_per_magnetic_atom": 0}, {"order": "the ground state's order (spins opposed in none of the Ni–Ni pairs at 3.06 Å, half at 4.53 Å and none at 6.56 Å)", "energy_meV_per_magnetic_atom": 4.5}, {"order": "spins opposed in none of the Ni–Ni pairs at 3.06 Å, half at 4.53 Å and all at 6.56 Å", "energy_meV_per_magnetic_atom": 13.8}, {"order": "spins opposed in none of the Ni–Ni pairs at 3.06 Å, all at 4.53 Å and none at 6.56 Å (no moment on Pt)", "energy_meV_per_magnetic_atom": 14.1}, {"order": "spins opposed in all of the Ni–Ni pairs at 3.06 Å, all at 4.53 Å and none at 6.56 Å (0.3 μB on Pt)", "energy_meV_per_magnetic_atom": 155}]}, "structure": {"cell": {"a": 6.255, "b": 6.547, "c": 3.062}, "sites": [["Ni", "2a", 0, 0, 0], ["Pt", "2c", 0.5, 0, 0.5], ["O", "4h", 0.1945, 0, 0.5], ["O", "4i", 0, 0.31, 0]], "relaxed_in": "r²SCAN+U (U = 2.4 eV on Ni)", "starting_structure": "a calculated one from the Open Quantum Materials Database"}, "ground_state": {"method": "r²SCAN+U", "program": "dft", "energy_above_hull_meV_per_atom": 41}, "notes_on_the_results": {"notes": ["By their coarse meshes of k-points, the list's energies can be several meV off.", "The crystal's relaxation began in space group P2/m with 6 atoms in the primitive cell, and ended within 0.03 Å of the higher symmetry of space group Cmmm.", "The magnetic order is undecided, since the lowest states are too close to rank with confidence. One of them has a net moment of 2.6 μB per formula unit, and the values are for another. Spins are parallel out to 3.06 Å, and opposed in half of the Ni–Ni pairs at 4.53 Å and in half at 5.47 Å. The spins form (100) layers 3.1 Å apart, two up and two down.", "This is the lowest state found from 12 collinear starts. The list's distances and energies, per Ni, are from rougher runs with fewer k-points, on the structure relaxed from parallel spins. With the two compared states relaxed and with the full k-points, this state lies 1.6 meV per Ni below parallel spins. The list leaves out further states, from +78 up.", "In its magnetic order, a distortion shifts atoms by up to 0.04 Å, which is averaged out in the structure that is given.", "The electrons with a U may settle in several states, and this is the lowest that a search found in this cell.", "The crystal comes out as a metal with its U, which suits insulators: a U favours moments, and an order of charges or orbitals that would open a gap can be missed.", "Spin–orbit coupling takes the ground state's density of states at the Fermi level from 0.11 to 0.14 per eV per atom."]}}